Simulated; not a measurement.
{"material": "amorphous Zr₂Al₂O₇", "defect": "Ti in place of Zr", "method": "These results are calculated by density functional theory, in the hybrid HSE06 unless a key names another functional. The film is modelled by 6 periodic cells, with no surface, which were chosen from 8 for a low energy and a wide gap. First the learned potential PET-MAD-S 1.6 quenched them from the melt at about 60 K/ps, with springs to keep hot anions from pairing. r²SCAN then aged each by keeping whichever of over 100 local disturbances lowered it, and r²SCAN+rVV10 relaxed it to zero stress. Plain r²SCAN then relaxed its atoms once more. Each site is a random Zr atom of a cell. The film only relaxes about the defect, and isn't melted or annealed with it, so an impurity that was there during growth may be bonded otherwise. Our plane-wave PAW DFT code relaxed each charge at fixed volume and spin, first in r²SCAN (500 eV) from distorted starts and from the neighbouring charges' structures, and then in HSE06 (450 eV) from the best of those, at Γ. Spin–orbit coupling and zero-point motion are left out. Charged cells have Kumagai and Oba's correction, and vertical levels that of Gake et al., both in our own code, with the film's dielectric constants from perturbation theory in r²SCAN, at Γ in one to three of its cells.", "known_error": "In our tests, mostly on vacancies, H and main-group guests in oxides and nitrides, a site's thermodynamic level in HSE06 moved by 0.05 eV in VASP at the same structures (root mean square), by 0.2 in a cell four times as large, and by 0.2 with 60% more starts, which moved a mean of six sites by 0.1. Most hardly moved, and a few by 1 eV or more. Those starts moved HSE06's vertical levels by 0.4 eV, and formation energies in both HSE06 and r²SCAN by 0.2, apart from two sites in Si₃N₄. Where we compared them, HSE06's gaps of such cells lay from about 1.5 eV under measured ones (SiO₂ and AlN) to about 1 over (Nb₂O₅), so whether a level near an edge is in a real film's gap isn't settled.", "check_against_measurements": "In HSE06, eleven vertical levels in amorphous oxides were 0.9 eV from measured absorption, photoemission and detrapping energies (root mean square), which misses our bar of 0.6, though an absorption also has the attraction that these leave out. The error in a change was 1.2 eV, against 2.1 for predicting none. HSE06's thermodynamic levels in two silicate glasses failed against redox potentials in melts: under 80% of pairs were in order, and changes were worse than predicting none. A melt compensates each charge and these cells don't, and the errors follow the defect's charge, by about 1 eV for each unit.", "definitions": "A level is the Fermi level at which two relaxed charges are equal in energy, whatever barrier lies between them. A vertical level keeps the atoms of its first charge, and has no attraction between electron and hole. Each method's edges are its own highest filled and lowest empty levels of the same cell with nothing added. They can be tail states, and they and the film's own traps can lie on the miscoordinated atoms that a fast quench leaves. U is the level at which a charge gains an electron less that at which it loses one. It is given only at sites where every carrier is on or beside the defect, and the spin on the Ti changes in both steps with no bond between anions made or broken, so its mean needn't be the difference of the mean levels. A carrier counts as spread if under about half of it lies in a sphere of 15 atoms' volume. So small a cell can't hold a shallow, hydrogen-like state. A state with no unpaired electron is spin-restricted. Each method has its own state of each charge, which is the lowest that it found, except that one with a spread carrier has to be 0.7 eV lower to count, and one with a carrier trapped elsewhere 0.5 eV. Charges that weren't tried can be lower, as the film itself can trap further carriers. A bond is any contact within 0.45 Å of the covalent radii's sum that no third atom bridges at over 80°. Formation energies have the Fermi level at the method's own valence edge, and exchange atoms with ω-Ti and ω-Zr. They leave out what the glass itself gained, where undoing the defect shows a gain. If the Ti held all the change, its formal valence would be the charge plus 4. An atom's spin or share is that in its Voronoi cell.", "charges_tried": ["+1", "0", "−1", "−2"], "site": "4 of 6", "place_angstrom": [7.21, 5.27, 6.0], "bonds_of_the_Zr_that_was_there_in_r2scan": "O at 2.01, O at 2.09, O at 2.09, O at 2.09, O at 2.21, O at 2.30, O at 2.74 Å", "the_host_cells_atoms_by_number_of_bonds_in_r2scan": {"Al": {"4": 10, "5": 8, "6": 2}, "O": {"2": 2, "3": 54, "4": 13, "5": 1}, "Zr": {"5": 1, "6": 8, "7": 10, "8": 1}}, "structure_before_relaxing_made_from_the_r2scan_host": {"lattice_angstrom": [[10.825, 0.363, -0.146], [0.36, 10.8, 0.11], [-0.147, 0.114, 10.931]], "positions_angstrom": {"Al1": [8.62, 1.6, 8.9], "Al2": [7.58, 10.21, 0.3], "Al3": [9.9, 3.07, 6.56], "Al4": [7.28, 7.01, 9.49], "Al5": [2.55, 7.29, 1.94], "Al6": [4.23, 2.61, 1.33], "Al7": [7.4, 5.77, 1.21], "Al8": [0.47, 0.32, 7.69], "Al9": [0.63, 0.97, 4.49], "Al10": [3.41, 1.1, 4.15], "Al11": [5.43, 6.5, 3.53], "Al12": [4.3, 4.5, 7.26], "Al13": [2.96, 9.18, 3.81], "Al14": [6.0, 3.12, 3.83], "Al15": [-0.04, 1.85, 0.77], "Al16": [7.26, 8.46, 2.86], "Al17": [5.66, 9.37, 5.38], "Al18": [8.4, 4.58, 8.65], "Al19": [2.14, 2.72, 6.81], "Al20": [8.94, 8.15, 7.1], "O21": [10.21, 2.54, 4.97], "O22": [6.53, 9.32, 1.5], "O23": [3.67, 8.76, 9.24], "O24": [0.43, 10.71, 1.55], "O25": [4.21, 10.71, 0.08], "O26": [4.81, 0.51, 8.17], "O27": [4.79, 2.16, 4.75], "O28": [2.15, 1.82, 5.27], "O29": [8.53, 4.0, 7.0], "O30": [3.69, 6.69, 3.3], "O31": [4.61, 6.11, 6.29], "O32": [0.76, 6.1, 5.64], "O33": [2.18, 10.78, 3.63], "O34": [6.29, 4.76, 0.22], "O35": [-0.23, 4.74, 3.29], "O36": [3.4, 4.2, 1.33], "O37": [8.05, 9.9, 3.7], "O38": [4.32, 10.17, 4.61], "O39": [8.63, 4.89, 4.64], "O40": [10.26, 11.22, 3.91], "O41": [4.17, 5.38, 8.77], "O42": [3.5, 7.03, 0.4], "O43": [6.34, 9.62, 10.0], "O44": [1.32, 6.0, 1.52], "O45": [7.97, 8.26, 8.53], "O46": [9.11, 2.29, 1.45], "O47": [7.23, 1.41, 7.67], "O48": [8.36, 7.0, 5.92], "O49": [5.66, 8.69, 7.03], "O50": [9.15, 9.68, 1.04], "O51": [2.59, 8.17, 5.22], "O52": [3.8, 2.76, 7.63], "O53": [1.46, 5.86, 9.66], "O54": [1.82, 1.6, 0.18], "O55": [6.36, 6.85, 2.08], "O56": [3.65, 8.99, 2.11], "O57": [10.57, 7.65, 7.48], "O58": [10.7, 8.15, 10.39], "O59": [1.82, 1.35, 8.07], "O60": [0.53, 3.49, 7.22], "O61": [8.59, 10.71, 9.57], "O62": [8.31, 6.47, 10.85], "O63": [1.35, 8.34, 2.83], "O64": [5.57, 7.18, 9.95], "O65": [4.28, 2.88, 10.47], "O66": [8.04, 4.44, 2.07], "O67": [5.87, 3.84, 6.74], "O68": [10.41, 8.63, 4.76], "O69": [6.79, 1.08, 0.3], "O70": [8.05, 3.19, 9.64], "O71": [8.78, 9.86, 6.69], "O72": [3.44, 1.49, 2.39], "O73": [2.33, 7.25, 7.62], "O74": [7.53, 2.31, 4.31], "O75": [1.0, 10.54, 6.13], "O76": [5.95, 4.93, 4.22], "O77": [0.12, 3.72, 0.63], "O78": [2.59, 4.58, 6.71], "O79": [10.08, 1.5, 10.01], "O80": [9.78, 1.59, 7.48], "O81": [2.48, 4.45, 4.0], "O82": [8.9, 7.62, 2.83], "O83": [6.11, 8.03, 4.27], "O84": [0.55, 2.24, 2.78], "O85": [1.88, 9.37, 0.04], "O86": [9.94, 5.39, 8.88], "O87": [7.17, 5.76, 8.25], "O88": [0.75, 9.53, 8.53], "O89": [5.77, 2.88, 2.13], "O90": [6.55, 10.82, 5.9], "Zr91": [4.49, 7.41, 8.03], "Zr92": [0.79, 5.48, 7.75], "Zr93": [1.76, 7.99, 9.61], "Zr94": [8.18, 0.37, 4.97], "Zr95": [7.35, 2.85, 0.66], "Zr96": [2.52, 10.81, 1.46], "Zr97": [4.41, 5.19, -0.19], "Zr98": [9.41, 3.4, 3.21], "Zr99": [10.46, 10.26, 10.58], "Zr100": [5.48, 1.82, 6.74], "Zr101": [9.79, 6.57, 4.32], "Zr102": [1.53, 4.06, 2.33], "Zr103": [2.76, 5.99, 5.14], "Zr104": [10.26, 9.55, 2.82], "Zr105": [10.56, 6.12, 10.76], "Zr106": [4.77, 8.91, 11.19], "Zr107": [3.39, 1.39, 9.45], "Zr108": [0.95, 8.51, 6.37], "Zr109": [7.04, 10.16, 8.16], "Ti110": [7.21, 5.27, 6.0]}}, "gap_in_hse06_ev": 5.17, "gap_in_r2scan_ev": 4.0, "levels": [{"charges": "+1/0", "above_valence_edge_in_hse06_ev": 0.65, "below_conduction_edge_in_hse06_ev": 4.53, "above_valence_edge_in_r2scan_ev": -0.01, "notes_on_hse06": ["Here a carrier lies mainly on the film's atoms beyond the defect's first neighbours at charge +1, in a trap that the film has anyway or that the defect made."]}, {"charges": "0/−1", "above_valence_edge_in_hse06_ev": 3.45, "below_conduction_edge_in_hse06_ev": 1.73, "above_valence_edge_in_r2scan_ev": 3.02}, {"charges": "−1/−2", "above_valence_edge_in_hse06_ev": 4.65, "below_conduction_edge_in_hse06_ev": 0.52, "above_valence_edge_in_r2scan_ev": 3.81, "notes_on_hse06": ["Here a carrier lies mainly on the film's atoms beyond the defect's first neighbours at charge −2, in a trap that the film has anyway or that the defect made."]}], "vertical_levels": [{"from_charge": "0", "to_charge": "−1", "above_valence_edge_in_hse06_ev": 4.63, "below_conduction_edge_in_hse06_ev": 0.55}, {"from_charge": "−1", "to_charge": "0", "above_valence_edge_in_hse06_ev": 2.3, "below_conduction_edge_in_hse06_ev": 2.88}], "states_in_hse06": [{"charge": "+1", "unpaired_electrons": 1, "carriers": "some trapped elsewhere in the film", "lowest_of_the_charges_tried_at_fermi_levels": "below 0.65 eV", "formation_energy_in_r2scan_ev": 1.57, "correction_included_in_hse06_ev": 0.03, "bonds_of_the_added_Ti": "O at 1.83, O at 1.93, O at 1.93, O at 1.99, O at 2.09, O at 2.37 Å", "atoms_with_most_spin": [{"atom": "O46", "spin": 0.75, "from_the_added_atom_angstrom": 5.7, "bonds": "Al at 1.99, Zr at 2.14, Zr at 2.23 Å"}, {"atom": "O66", "spin": 0.17, "from_the_added_atom_angstrom": 4.2, "bonds": "Al at 1.75, Zr at 2.10, Zr at 2.20 Å"}], "other_minima": [{"uncorrected_energy_over_this_in_hse06_ev": 0.54, "unpaired_electrons": 1, "carriers": "on or beside the defect"}], "unpaired_electrons_tried_in_either_method": [1], "starts": {"HSE06": 3, "r²SCAN": 9}, "largest_force_ev_per_angstrom": 0.018, "relaxed_positions_of_atoms_that_moved_over_0.15_angstrom": {"Al9": [0.66, 0.87, 4.64], "Al15": [0.08, 1.94, 0.65], "O22": [6.56, 9.17, 1.46], "O46": [9.08, 2.34, 1.29], "O48": [8.27, 6.82, 5.93], "O55": [6.51, 6.73, 2.25], "O65": [4.49, 2.8, 10.55], "O66": [8.13, 4.26, 1.91], "O69": [6.88, 0.99, 0.49], "O76": [6.08, 4.93, 4.34], "O84": [0.48, 2.33, 2.61], "Zr95": [7.13, 2.84, 0.56], "Ti110": [7.39, 5.11, 5.96]}}, {"charge": "0", "unpaired_electrons": 0, "lowest_of_the_charges_tried_at_fermi_levels": "above 0.65 eV and below 3.45 eV", "formation_energy_in_r2scan_ev": 1.56, "bonds_of_the_added_Ti": "O at 1.80, O at 1.92, O at 1.93, O at 2.00, O at 2.11, O at 2.38 Å", "unpaired_electrons_tried_in_either_method": [0], "starts": {"HSE06": 1, "r²SCAN": 7}, "largest_force_ev_per_angstrom": 0.013, "relaxed_positions_of_atoms_that_moved_over_0.15_angstrom": {"O48": [8.27, 6.84, 5.93], "O76": [6.07, 4.95, 4.32], "Ti110": [7.4, 5.12, 5.96]}}, {"charge": "−1", "unpaired_electrons": 1, "carriers": "on or beside the defect", "lowest_of_the_charges_tried_at_fermi_levels": "above 3.45 eV and below 4.65 eV", "formation_energy_in_r2scan_ev": 4.58, "correction_included_in_hse06_ev": 0.22, "bonds_of_the_added_Ti": "O at 1.99, O at 1.99, O at 2.04, O at 2.05, O at 2.19, O at 2.34 Å", "atoms_with_most_spin": [{"atom": "Ti110", "spin": 0.9}], "unpaired_electrons_tried_in_either_method": [1], "starts": {"HSE06": 1, "r²SCAN": 8}, "largest_force_ev_per_angstrom": 0.035}, {"charge": "−2", "unpaired_electrons": 2, "carriers": "some trapped elsewhere in the film", "lowest_of_the_charges_tried_at_fermi_levels": "above 4.65 eV", "formation_energy_in_r2scan_ev": 8.39, "correction_included_in_hse06_ev": 0.58, "bonds_of_the_added_Ti": "O at 1.97, O at 1.99, O at 2.01, O at 2.04, O at 2.23, O at 2.34 Å", "atoms_with_most_spin": [{"atom": "Ti110", "spin": 0.9}, {"atom": "Zr91", "spin": 0.27, "from_the_added_atom_angstrom": 4.2, "bonds": "O at 2.07, O at 2.08, O at 2.14, O at 2.17, O at 2.19, O at 2.24 Å"}, {"atom": "Zr93", "spin": 0.21, "from_the_added_atom_angstrom": 7.1, "bonds": "O at 2.06, O at 2.06, O at 2.16, O at 2.19, O at 2.20, O at 2.22, O at 2.33 Å"}, {"atom": "Zr97", "spin": 0.18, "from_the_added_atom_angstrom": 5.6, "bonds": "O at 1.97, O at 2.01, O at 2.12, O at 2.15, O at 2.33, O at 2.59 Å"}], "other_minima": [{"uncorrected_energy_over_this_in_hse06_ev": 0.56, "unpaired_electrons": 2, "carriers": "on or beside the defect"}], "unpaired_electrons_tried_in_either_method": [0, 2], "starts": {"HSE06": 2, "r²SCAN": 11}, "largest_force_ev_per_angstrom": 0.02, "relaxed_positions_of_atoms_that_moved_over_0.15_angstrom": {"O31": [4.49, 6.16, 6.21], "O41": [4.29, 5.3, 8.67], "Zr93": [1.91, 7.97, 9.67], "Zr97": [4.35, 5.29, -0.3], "Ti110": [7.31, 5.16, 6.0]}}]}